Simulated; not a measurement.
{"formula": "Al2O3", "space_group": "C2/m", "property": "a calculation that gave no result", "of": {"calculation": "a search for hops corrected by DFT", "settings": {"ion": "Al", "by": "vacancy", "directions": 1}}, "method": {"name": "a search for hops corrected by DFT, for the crystal as relaxed in r²SCAN", "program": "UPET 0.3.1, and the DFT code"}, "notes": ["The remaining notes are on the crystal's structure and ground state.", "A real form can lie above another if it is made at high pressure or temperature. DFT can also misrank two forms, as r²SCAN puts rutile above anatase, and hcp Co above bcc.", "The gap in r²SCAN is typically 20 to 30% too narrow, by our tests."], "structure": {"cell": {"a": 11.809, "b": 2.91, "c": 5.62, "beta": 104.05}, "sites": [["Al", "4i", 0.0904, 0, 0.2957], ["Al", "4i", 0.342, 0, 0.1828], ["O", "4i", 0.1606, 0, 0.6089], ["O", "4i", 0.1735, 0, 0.067], ["O", "4i", 0.4952, 0, 0.7573]], "relaxed_in": "r²SCAN", "starting_structure": "a measured one from the Crystallography Open Database"}, "ground_state": {"method": "r²SCAN", "program": "dft", "energy_above_hull_meV_per_atom": 21, "magnetic_order": "none"}, "notes_on_the_results": {"notes": ["No barrier is given for Al by vacancies, since one candidate hop's saddle wasn't reached or wasn't sought, and the learned potential's rough energy halfway along it leaves open that this hop gives a lower path. The search ran in the learned potential PET-MAD, in a supercell of 60 atoms that repeats every 8.3 Å, with the crystal's lattice held. The vacancy is made by removing Al³⁺, against a uniform background charge. A real vacancy may take a lower charge than that. As the potential relaxes it in this supercell, without DFT, the vacancy can rest in several forms. The lowest turned up only along one of the paths, and is spread out, with 2 Al atoms off their sites in place of 3, whose sites span 5.62 Å. Another, which is 1.87 eV higher, is split, with one Al between two empty sites, Al1 and Al1, that lie 3.49 Å apart (that Al has 6 O at 1.83 to 1.92 Å and 4 Al at 2.73 Å). Another, which is 1.99 eV higher, is split, with one Al between two empty sites, Al1 and Al1, that lie 3.49 Å apart (that Al has 6 O at 1.89 to 1.94 Å and 4 Al at 2.81 Å). Another, which is 2.32 eV higher, is split, with one Al between two empty sites, Al1 and Al1, that lie 4.17 Å apart (that Al has 4 O at 1.72 to 1.86 Å). Another, which is 2.53 eV higher, is split, with one Al between two empty sites, Al2 and Al2, that lie 2.91 Å apart (that Al has 4 O at 1.70 to 1.84 Å). In r²SCAN, the split form on Al1/Al1 is the lowest, and the form that turned up along a path is 0.73 eV higher and the split form on Al1/Al1 is 0.84 eV higher. Energies are counted from the vacancy's lowest form, and the potential's values, in the same supercell, are in brackets. Those values, all of the potential's other figures below and the lengths of the hops come from structures that the potential relaxed and DFT didn't. The potential's figures are counted from its own lowest form, which it puts 1.87 eV below the one that is lowest in r²SCAN. The vacancy's hop calculated in r²SCAN is one from the split form on Al1/Al1 to the split form on Al1/Al1, in which 2 atoms move, but not in step, by 1.74 and 1.74 Å, with its saddle at 1.48 eV (2.84). The potential's own energies, on structures that it relaxed and DFT didn't, give 2.84 eV in this supercell. Taken as they stand, DFT's give a path along c at 1.48 eV. That figure fails a check, so it may be far off, and doesn't count as a value. The potential's own figures are also in doubt, since the vacancy's forms shift against each other by 1.89 eV between supercells of 60 and 300 atoms. Within one search, any second potential only recalculates the energies, with no atom moved, and its figures aren't given here.", "The remaining notes are on the crystal's structure and ground state.", "The crystal lies 21 meV per atom above another structure of this formula, a measured one (COD 2300448) in space group R-3c."]}, "run_times": {"this_calculation": ["The learned potential PET-MAD, relaxations and nudged elastic bands for a vacancy's hops, then single points of the smaller cell in PET-OMat (59 atoms, at least 23 paths, minima and saddles relaxed again with 299 atoms): 58 min on 16 vCPUs (AMD EPYC).", "The learned potential PET-MAD, finite-difference Hessian to precondition DFT's steps, 4 runs (59 atoms): 43 to 48 s each on 4 vCPUs (AMD EPYC), summing to 3.0 min.", "r²SCAN single point, 20 runs (59 atoms, 1 k-point, charged cell): 9 to 16 s each on 4 vCPUs (AMD EPYC), summing to 3.7 min.", "Together these used 16 vCPU-hours."]}}